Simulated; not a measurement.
{"subject": "Diffusion of Fe as an interstitial, at charge +1, along the Σ5 (210)[001] symmetric tilt boundary of Si (diamond)", "series": ["Interstitials diffusing along the Σ5 (210)[001] symmetric tilt boundary of Si (diamond), in which the moving element or its charge changes", "Diffusion of Fe as an interstitial, at charge +1, along grain boundaries of Si (diamond), in which the boundary changes"], "method": "Plane-wave PAW r²SCAN, at a cutoff of 510 eV, with no spin–orbit coupling, zero-point energy, tunnelling or entropy. The periodic cell has 144 sites and one defect, 10.2 Å from its images. Its size is fixed, as are the atoms at its second boundary, 14.6 Å away. The perfect crystal's cell has 216 sites, and meshes that are about as dense. A learned potential proposed the defect's forms and the hops between them, some of several atoms at once, within about 4.5 Å of the boundary. An optimiser of ours then relaxed on r²SCAN's forces the forms that might be lowest, and the forms and saddles of the lowest routes, aiming at 0.03 eV/Å, on 5 k-points and with a Gaussian smearing of 0.01 eV. For some lesser hop it found only a path that stays under the route's top, and no saddle. Hops in which atoms pass from site to site in a ring round the cell were left out. Each relaxed hop was traced from end to end, in steps that move no atom by more than about 0.7 Å, so a short one may have no points but its ends and its top. No frequencies were calculated. Each energy is a single point on 5 k-points, with a search for lower electronic states, extrapolated from a smearing of 0.01 eV. In the hybrids that search is the program's lighter one. The other methods are such single points on r²SCAN's deciding structures, on 5 k-points, scaled to their own volume of Si: HSE06 (390 eV, lengths × 0.999), DD-PBE0 (390 eV, lengths × 1.0024) and PBEsol (390 eV, lengths × 0.9978). Lengths, charges and moments are r²SCAN's. DD-PBE0 is a dielectric-dependent hybrid, whose share of exact exchange, 0.085, is one over r²SCAN's electronic permittivity of the host. The cell's charge is fixed, on a uniform background, with no correction for its images. Levels are means over the k-points, counted from the perfect crystal's valence edge. One with little share near the defect is the host's. The cell's charge bends the bands, and so shifts them by tenths of an eV or more. A route is a chain of hops that carries Fe on without end, at least partly along the named direction, and its migration barrier is its highest point over that defect's lowest form. Each migration barrier counts from the lowest state in its own cell, so where the boundary binds the mover it can have a higher one than the crystal and still carry more.", "known_errors": "In random cases with a gap, a second search, twice as hard and on another potential, changed the easiest direction's value by 0.14 eV on average (10% of the mean value), and by over 0.1 eV in 2 of 12, and the other direction's by 0.05 eV on average (3% of the mean value), and by over 0.1 eV in 1 of 10. In tests, mostly of metals' grain boundaries, a new search in a cell of about twice the area changed the easiest direction's value by 0.15 eV on average (8% of the mean value), and by over 0.1 eV in 7 of 12, and the other direction's by 0.13 eV on average (6% of the mean value), and by over 0.1 eV in 3 of 11. One ordered boundary or interface at 0 K isn't a real one, which is more disordered and has many routes.", "lab_check": "Too few measurements could be compared to pass or fail our migration barriers in semiconductors. The mean error of r²SCAN was 1.39 eV for 5 activation energies of guests in polycrystalline Si, two of them of one guest (51% of their size, with 4 of ours too low). A dopant's measured one includes the cost of forming the defect that carries it, which a migration barrier doesn't. Counted instead from the dopant on its site, as we did only afterwards, As's two values are 30 and 33% too low.", "clean_boundary": {"method": "r²SCAN", "crystal": "diamond", "sigma": 5, "disorientation_deg": 36.87, "energy_J_m2": 0.424, "excess_volume_A": 0.03, "work_of_separation_J_m2": 2.96, "roomiest_hole_radius_A": 2.53, "roomiest_hole_radius_in_the_bulk_A": 2.36, "repeat_in_coincidence_cells": 1, "found_by": "A search of 1,396 trials on interatomic potentials, ranked by the learned PET-MAD, varied the grains' slide, the boundary's number of atoms and its repeat, at the crystal's composition. r²SCAN relaxed the lowest candidates, and this is the lowest of those that ended soundly, or the simplest that ties with it."}, "gap_of_the_perfect_crystal_eV": {"r²SCAN": 0.77, "HSE06": 1.14, "DD-PBE0": 0.99, "PBEsol": 0.47}, "in_the_perfect_crystal": [{"defect": "Fe as an interstitial", "searched": {"PET-MAD": {"starts": 51, "forms": 3, "paths": 12}, "r²SCAN": {"forms": 4, "paths": 3}}, "forms": [{"form": "A", "Fe": {"neighbours_A": {"Si": [2.41, 2.41, 2.42, 2.44, 2.68, 2.68, 2.7, 2.79, 2.8, 2.8]}, "next_atom_beyond_those_A": 4.48, "Voronoi_volume_A3": 15.1, "Bader_charge_e": 0.4, "moment_muB": 2.46}, "levels": {"r²SCAN": {"highest_filled": {"eV": -0.13, "share_near_the_defect": 0.2}, "lowest_empty": {"eV": 0.42, "share_near_the_defect": 0.68}, "cell_moment_muB": 3.0}, "HSE06": {"highest_filled": {"eV": -0.15, "share_near_the_defect": 0.1}, "lowest_empty": {"eV": 1.16, "share_near_the_defect": 0.41}, "cell_moment_muB": 3.0}}, "over_the_lowest_form_eV": {"r²SCAN": 0.0}}, {"form": "B", "Fe": {"neighbours_A": {"Si": [2.35, 2.35, 2.35, 2.35, 2.35, 2.35]}, "next_atom_beyond_those_A": 3.54, "Voronoi_volume_A3": 15.8, "Bader_charge_e": 0.19, "moment_muB": 2.3}, "levels": {"r²SCAN": {"highest_filled": {"eV": -0.13, "share_near_the_defect": 0.08}, "lowest_empty": {"eV": 0.6, "share_near_the_defect": 0.61}, "cell_moment_muB": 3.0}}, "over_the_lowest_form_eV": {"r²SCAN": 0.38}}], "main_hops": [{"hop": 1, "between_forms": ["B", "B"], "atoms_that_move_A": [["Fe", 1.92]], "Fe_at_the_top": {"neighbours_A": {"Si": [2.27, 2.36, 2.38, 2.39, 2.42, 2.49]}, "next_atom_beyond_those_A": 3.08, "Voronoi_volume_A3": 15.7, "Bader_charge_e": 0.25, "moment_muB": 2.38}, "levels": {"r²SCAN": {"highest_filled": {"eV": -0.11, "share_near_the_defect": 0.27}, "lowest_empty": {"eV": 0.54, "share_near_the_defect": 0.64}, "cell_moment_muB": 3.0}, "HSE06": {"highest_filled": {"eV": -0.13, "share_near_the_defect": 0.15}, "lowest_empty": {"eV": 1.18, "share_near_the_defect": 0.36}, "cell_moment_muB": 3.0}}, "top_over_its_two_ends_eV": {"r²SCAN": [0.23, 0.23]}, "top_over_the_lowest_form_eV": {"r²SCAN": 0.61}}], "lowest_route_in_any_direction": {"hops_in_a_repeat": 2, "repeat_A": 3.85, "highest_hop": 1, "migration_barrier_eV": {"r²SCAN": 0.61, "HSE06": 0.64, "DD-PBE0": 0.6, "PBEsol": 0.67}}}], "at_the_boundary": [{"defect": "Fe as an interstitial", "searched": {"PET-MAD": {"starts": 116, "forms": 15, "paths": 164}, "r²SCAN": {"forms": 19, "paths": 7, "further_tops_looked_at": 10}}, "forms": [{"form": "A", "Fe": {"height_A": 2.95, "neighbours_A": {"Si": [2.39, 2.42, 2.45, 2.46, 2.48, 2.71, 2.74, 2.8, 2.81, 2.85]}, "next_atom_beyond_those_A": 4.28, "Voronoi_volume_A3": 15.0, "moment_muB": 2.47}, "levels": {"r²SCAN": {"highest_filled": {"eV": -0.3, "share_near_the_defect": 0.19}, "lowest_empty": {"eV": 0.44, "share_near_the_defect": 0.7}, "cell_moment_muB": 3.0}, "HSE06": {"highest_filled": {"eV": -0.32, "share_near_the_defect": 0.03}, "lowest_empty": {"eV": 1.16, "share_near_the_defect": 0.46}, "cell_moment_muB": 3.0}}, "over_the_lowest_form_eV": {"r²SCAN": 0.0}}, {"form": "B", "Fe": {"height_A": 1.05, "neighbours_A": {"Si": [2.37, 2.41, 2.55, 2.59, 2.63, 2.79, 2.88, 2.89, 2.95]}, "next_atom_beyond_those_A": 3.17, "Voronoi_volume_A3": 17.1, "moment_muB": 2.63}, "levels": {"r²SCAN": {"highest_filled": {"eV": -0.31, "share_near_the_defect": 0.2}, "lowest_empty": {"eV": 0.72, "share_near_the_defect": 0.61}, "cell_moment_muB": 3.0}, "HSE06": {"highest_filled": {"eV": -0.33, "share_near_the_defect": 0.05}, "lowest_empty": {"eV": 1.22, "share_near_the_defect": 0.31}, "cell_moment_muB": 3.0}}, "over_the_lowest_form_eV": {"r²SCAN": 0.01}}, {"form": "C", "Fe": {"height_A": 1.82, "neighbours_A": {"Si": [2.39, 2.42, 2.49, 2.56, 2.62, 2.62, 2.77, 2.88, 2.88]}, "next_atom_beyond_those_A": 3.6, "Voronoi_volume_A3": 16.8, "moment_muB": 2.58}, "levels": {"r²SCAN": {"highest_filled": {"eV": -0.29, "share_near_the_defect": 0.25}, "lowest_empty": {"eV": 0.54, "share_near_the_defect": 0.67}, "cell_moment_muB": 3.0}}, "over_the_lowest_form_eV": {"r²SCAN": 0.01}}, {"form": "D", "Fe": {"height_A": 2.52, "neighbours_A": {"Si": [2.37, 2.39, 2.44, 2.46, 2.64, 2.65, 2.67, 2.74, 2.83, 2.91]}, "next_atom_beyond_those_A": 4.06, "Voronoi_volume_A3": 15.0, "moment_muB": 2.47}, "levels": {"r²SCAN": {"highest_filled": {"eV": -0.3, "share_near_the_defect": 0.19}, "lowest_empty": {"eV": 0.44, "share_near_the_defect": 0.69}, "cell_moment_muB": 3.0}}, "over_the_lowest_form_eV": {"r²SCAN": 0.03}}, {"form": "E", "Fe": {"height_A": 0.46, "neighbours_A": {"Si": [2.35, 2.47, 2.56, 2.58, 2.7, 2.71, 2.95, 2.98]}, "next_atom_beyond_those_A": 3.15, "Voronoi_volume_A3": 18.0, "moment_muB": 2.68}, "levels": {"r²SCAN": {"highest_filled": {"eV": -0.28, "share_near_the_defect": 0.29}, "lowest_empty": {"eV": 0.68, "share_near_the_defect": 0.6}, "cell_moment_muB": 3.0}}, "over_the_lowest_form_eV": {"r²SCAN": 0.1}}, {"form": "F", "Fe": {"height_A": 0.11, "neighbours_A": {"Si": [2.41, 2.42, 2.45, 2.5, 2.56, 2.73, 2.76, 2.87, 2.89, 3.09]}, "next_atom_beyond_those_A": 4.18, "Voronoi_volume_A3": 16.5, "moment_muB": 2.58}, "levels": {"r²SCAN": {"highest_filled": {"eV": -0.25, "share_near_the_defect": 0.46}, "lowest_empty": {"eV": 0.65, "share_near_the_defect": 0.68}, "cell_moment_muB": 3.0}}, "over_the_lowest_form_eV": {"r²SCAN": 0.29}}, {"form": "G", "Fe": {"height_A": 0.78, "neighbours_A": {"Si": [2.32, 2.38, 2.5, 2.67, 2.7, 2.79]}, "next_atom_beyond_those_A": 3.09, "Voronoi_volume_A3": 18.3, "moment_muB": 2.68}, "levels": {"r²SCAN": {"highest_filled": {"eV": -0.31, "share_near_the_defect": 0.14}, "lowest_empty": {"eV": 0.75, "share_near_the_defect": 0.46}, "cell_moment_muB": 3.0}}, "over_the_lowest_form_eV": {"r²SCAN": 0.35}}, {"form": "H", "Fe": {"height_A": 1.16, "neighbours_A": {"Si": [2.41, 2.41, 2.48, 2.52, 2.59, 2.77]}, "next_atom_beyond_those_A": 3.21, "Voronoi_volume_A3": 18.1, "moment_muB": 2.68}, "levels": {"r²SCAN": {"highest_filled": {"eV": -0.33, "share_near_the_defect": 0.13}, "lowest_empty": {"eV": 0.69, "share_near_the_defect": 0.53}, "cell_moment_muB": 3.0}}, "over_the_lowest_form_eV": {"r²SCAN": 0.36}}], "main_hops": [{"hop": 1, "between_forms": ["E", "E"], "atoms_that_move_A": [["Fe", 1.77]], "Fe_at_the_top": {"height_A": 0.17, "neighbours_A": {"Si": [2.37, 2.49, 2.52, 2.6, 2.64, 2.71, 2.85, 2.97]}, "next_atom_beyond_those_A": 3.3, "Voronoi_volume_A3": 18.0, "moment_muB": 2.66}, "levels": {"r²SCAN": {"highest_filled": {"eV": -0.23, "share_near_the_defect": 0.48}, "lowest_empty": {"eV": 0.67, "share_near_the_defect": 0.65}, "cell_moment_muB": 3.0}}, "top_over_its_two_ends_eV": {"r²SCAN": [0.12, 0.12]}, "top_over_the_lowest_form_eV": {"r²SCAN": 0.22}}, {"hop": 2, "between_forms": ["F", "G"], "atoms_that_move_A": [["Fe", 1.64]], "Fe_at_the_top": {"height_A": 0.49, "neighbours_A": {"Si": [2.35, 2.38, 2.4, 2.52, 2.62]}, "next_atom_beyond_those_A": 2.98, "Voronoi_volume_A3": 18.1, "moment_muB": 2.66}, "levels": {"r²SCAN": {"highest_filled": {"eV": -0.33, "share_near_the_defect": 0.11}, "lowest_empty": {"eV": 0.63, "share_near_the_defect": 0.72}, "cell_moment_muB": 3.0}, "HSE06": {"highest_filled": {"eV": -0.33, "share_near_the_defect": 0.06}, "lowest_empty": {"eV": 1.19, "share_near_the_defect": 0.35}, "cell_moment_muB": 3.0}}, "top_over_its_two_ends_eV": {"r²SCAN": [0.18, 0.11]}, "top_over_the_lowest_form_eV": {"r²SCAN": 0.46}}, {"hop": 3, "between_forms": ["C", "H"], "atoms_that_move_A": [["Fe", 1.44]], "Fe_at_the_top": {"height_A": 1.33, "neighbours_A": {"Si": [2.35, 2.41, 2.45, 2.53, 2.6]}, "next_atom_beyond_those_A": 2.99, "Voronoi_volume_A3": 18.1, "moment_muB": 2.66}, "levels": {"r²SCAN": {"highest_filled": {"eV": -0.3, "share_near_the_defect": 0.27}, "lowest_empty": {"eV": 0.62, "share_near_the_defect": 0.62}, "cell_moment_muB": 3.0}}, "top_over_its_two_ends_eV": {"r²SCAN": [0.51, 0.16]}, "top_over_the_lowest_form_eV": {"r²SCAN": 0.53}}, {"hop": 4, "between_forms": ["A", "B"], "atoms_that_move_A": [["Fe", 2.54]], "Fe_at_the_top": {"height_A": 2.44, "neighbours_A": {"Si": [2.32, 2.35, 2.35, 2.42, 2.42, 2.42]}, "next_atom_beyond_those_A": 3.07, "Voronoi_volume_A3": 15.9, "moment_muB": 2.4}, "levels": {"r²SCAN": {"highest_filled": {"eV": -0.32, "share_near_the_defect": 0.16}, "lowest_empty": {"eV": 0.42, "share_near_the_defect": 0.69}, "cell_moment_muB": 3.0}}, "top_over_its_two_ends_eV": {"r²SCAN": [0.54, 0.54]}, "top_over_the_lowest_form_eV": {"r²SCAN": 0.54}}, {"hop": 5, "between_forms": ["C", "D"], "atoms_that_move_A": [["Fe", 2.15]], "Fe_at_the_top": {"height_A": 2.31, "neighbours_A": {"Si": [2.32, 2.32, 2.34, 2.39, 2.46, 2.54]}, "next_atom_beyond_those_A": 3.09, "Voronoi_volume_A3": 16.1, "moment_muB": 2.44}, "levels": {"r²SCAN": {"highest_filled": {"eV": -0.31, "share_near_the_defect": 0.18}, "lowest_empty": {"eV": 0.51, "share_near_the_defect": 0.71}, "cell_moment_muB": 3.0}, "HSE06": {"highest_filled": {"eV": -0.31, "share_near_the_defect": 0.07}, "lowest_empty": {"eV": 1.17, "share_near_the_defect": 0.5}, "cell_moment_muB": 3.0}}, "top_over_its_two_ends_eV": {"r²SCAN": [0.54, 0.52]}, "top_over_the_lowest_form_eV": {"r²SCAN": 0.55}}, {"hop": 6, "between_forms": ["A", "D"], "atoms_that_move_A": [["Fe", 2.25]], "Fe_at_the_top": {"height_A": 2.87, "neighbours_A": {"Si": [2.31, 2.33, 2.36, 2.39, 2.45, 2.47]}, "next_atom_beyond_those_A": 3.11, "Voronoi_volume_A3": 15.7, "moment_muB": 2.45}, "levels": {"r²SCAN": {"highest_filled": {"eV": -0.3, "share_near_the_defect": 0.3}, "lowest_empty": {"eV": 0.47, "share_near_the_defect": 0.71}, "cell_moment_muB": 3.0}, "HSE06": {"highest_filled": {"eV": -0.31, "share_near_the_defect": 0.11}, "lowest_empty": {"eV": 1.13, "share_near_the_defect": 0.5}, "cell_moment_muB": 3.0}}, "top_over_its_two_ends_eV": {"r²SCAN": [0.58, 0.55]}, "top_over_the_lowest_form_eV": {"r²SCAN": 0.58}}], "lowest_route_along_[001]": {"hops_in_a_repeat": 5, "repeat_A": {"[001]": 5.44, "[1-20]": 0.0}, "highest_hop": 2, "migration_barrier_eV": {"r²SCAN": 0.46, "HSE06": 0.42, "DD-PBE0": 0.46, "PBEsol": 0.65}}, "lowest_route_along_[1-20]": {"hops_in_a_repeat": 5, "repeat_A": {"[001]": 2.72, "[1-20]": 6.09}, "highest_hop": 6, "migration_barrier_eV": {"r²SCAN": 0.58, "HSE06": 0.68, "DD-PBE0": 0.58, "PBEsol": 0.65}}}], "result": {"in the perfect crystal": {"migration_barrier_eV": {"r²SCAN": 0.61, "HSE06": 0.64, "DD-PBE0": 0.6, "PBEsol": 0.67}}, "along [001]": {"migration_barrier_eV": {"r²SCAN": 0.46, "HSE06": 0.42, "DD-PBE0": 0.46, "PBEsol": 0.65}}, "along [1-20]": {"migration_barrier_eV": {"r²SCAN": 0.58, "HSE06": 0.68, "DD-PBE0": 0.58, "PBEsol": 0.65}}, "easiest_direction_less_the_perfect_crystal_eV": {"r²SCAN": -0.14, "HSE06": -0.22, "DD-PBE0": -0.14, "PBEsol": -0.01}, "agreement": "In r²SCAN, HSE06 and DD-PBE0 the migration barrier is lower along the boundary. In PBEsol the difference is within 0.05 eV of zero. They span 0.21 eV, or 95% of the largest. A charged cell gives no segregation energy, so this doesn't say whether the boundary carries more or less than the crystal. A barrier can be higher only because the defect is bound.", "log10_rates": {"about": "The common logarithm of (kT/h) exp(−E/kT), per second, with that migration barrier as E. The prefactor is assumed, and entropies and correlation are left out, so it may be off by a few powers of ten. It's for a defect that is already there.", "at_400_C": {"easiest direction": {"r²SCAN": 9.7, "HSE06": 10.0, "DD-PBE0": 9.7, "PBEsol": 8.3, "spread": 1.7}, "perfect crystal": {"r²SCAN": 8.6, "HSE06": 8.4, "DD-PBE0": 8.7, "PBEsol": 8.1, "spread": 0.6}}, "at_1000_C": {"easiest direction": {"r²SCAN": 11.6, "HSE06": 11.8, "DD-PBE0": 11.6, "PBEsol": 10.9, "spread": 0.9}, "perfect crystal": {"r²SCAN": 11.0, "HSE06": 10.9, "DD-PBE0": 11.0, "PBEsol": 10.8, "spread": 0.2}}}}, "structures": {"of": "Fe as an interstitial, at the boundary, relaxed in r²SCAN", "cell_A": [[8.1664, 6.0868, 0.0], [-8.1664, 6.0868, 0.0], [0.0, 0.0, 29.2771]], "boundary_at_z_A": 14.64, "symbols": "Si Si Si Si Si Si Si Si Si Si Si Si Si Si Si Si Si Si Si Si Si Si Si Si Si Si Si Si Si Si Si Si Si Si Si Si Si Si Si Si Si Si Si Si Si Si Si Si Si Si Si Si Si Si Si Si Si Si Si Si Si Si Si Si Si Si Si Si Si Si Si Si Si Si Si Si Si Si Si Si Si Si Si Si Si Si Si Si Si Si Si Si Si Si Si Si Si Si Si Si Si Si Si Si Si Si Si Si Si Si Si Si Si Si Si Si Si Si Si Si Si Si Si Si Si Si Si Si Si Si Si Si Si Si Si Si Si Si Si Si Si Si Si Si Fe", "lowest_form_A": [[2.72, 2.88, 0.0], [-0.91, 4.26, 0.76], [0.48, 0.05, 1.11], [1.75, 1.85, 1.86], [3.69, 1.85, 27.41], [4.97, 0.05, 28.17], [0.91, 4.26, 28.52], [0.0, 8.96, 0.0], [-3.63, 10.34, 0.76], [-2.25, 6.14, 1.11], [-0.97, 7.94, 1.86], [0.97, 7.94, 27.41], [2.25, 6.14, 28.17], [-1.81, 10.34, 28.52], [5.44, 8.96, 0.0], [1.81, 10.34, 0.76], [3.2, 6.14, 1.11], [4.47, 7.94, 1.86], [6.42, 7.94, 27.41], [7.69, 6.14, 28.17], [3.63, 10.34, 28.52], [0.38, 3.62, 2.58], [1.78, 5.49, 2.95], [3.14, 1.21, 3.65], [-0.98, 3.03, 4.36], [3.1, 4.89, 4.83], [1.76, 0.6, 5.47], [0.41, 2.42, 6.15], [1.75, 4.29, 6.66], [3.11, 0.0, 7.32], [4.47, 1.81, 7.96], [3.13, 3.67, 8.47], [-0.96, 5.49, 9.15], [0.38, 1.2, 9.79], [1.73, 3.06, 10.25], [0.42, 4.88, 10.97], [4.49, 0.6, 11.67], [3.09, 2.47, 12.04], [-0.97, 4.24, 12.76], [-2.26, 6.04, 13.51], [1.81, 1.84, 13.88], [-0.0, 3.23, 14.63], [3.63, 1.83, 15.39], [2.36, 5.96, 15.7], [1.0, 4.22, 16.49], [2.36, 2.46, 17.23], [0.94, 0.59, 17.59], [-0.44, 4.87, 18.3], [3.71, 3.05, 19.01], [-0.37, 1.18, 19.48], [0.96, 5.47, 20.15], [2.33, 3.66, 20.8], [0.97, 1.8, 21.32], [2.34, -0.0, 21.96], [-1.75, 4.28, 22.62], [-0.41, 2.42, 23.13], [3.68, 0.6, 23.81], [2.34, 4.89, 24.45], [0.98, 3.03, 24.91], [2.3, 1.21, 25.63], [-1.78, 5.49, 26.33], [-0.38, 3.62, 26.7], [-2.34, 9.7, 2.58], [-0.94, 11.58, 2.95], [0.42, 7.3, 3.64], [-3.71, 9.12, 4.36], [0.38, 10.98, 4.83], [-0.96, 6.69, 5.47], [-2.31, 8.51, 6.15], [-0.97, 10.37, 6.67], [0.38, 6.09, 7.31], [1.75, 7.9, 7.95], [0.41, 9.76, 8.48], [-3.68, 11.57, 9.15], [-2.35, 7.28, 9.8], [-0.99, 9.15, 10.27], [-2.3, 10.97, 10.97], [1.76, 6.7, 11.64], [0.37, 8.56, 12.06], [-3.7, 10.32, 12.75], [-4.96, 12.15, 13.45], [-0.92, 7.92, 13.89], [-2.74, 9.3, 14.62], [0.93, 7.89, 15.4], [-0.46, 12.14, 15.73], [-1.78, 10.37, 16.46], [-0.45, 8.61, 17.23], [-1.81, 6.68, 17.58], [-3.14, 10.95, 18.3], [0.97, 9.16, 19.01], [-3.1, 7.27, 19.49], [-1.76, 11.57, 20.12], [-0.42, 9.75, 20.81], [-1.76, 7.89, 21.33], [-0.39, 6.09, 21.98], [-4.48, 10.37, 22.61], [-3.14, 8.5, 23.14], [0.96, 6.69, 23.81], [-0.38, 10.98, 24.45], [-1.74, 9.12, 24.91], [-0.42, 7.3, 25.63], [-4.5, 11.58, 26.33], [-3.1, 9.7, 26.7], [3.1, 9.71, 2.58], [4.5, 11.58, 2.95], [5.87, 7.3, 3.64], [1.74, 9.12, 4.36], [5.83, 10.98, 4.83], [4.48, 6.69, 5.47], [3.13, 8.51, 6.14], [4.47, 10.37, 6.66], [5.83, 6.09, 7.31], [7.2, 7.89, 7.96], [5.85, 9.76, 8.47], [1.76, 11.57, 9.16], [3.11, 7.29, 9.78], [4.46, 9.15, 10.26], [3.14, 10.96, 10.99], [7.22, 6.69, 11.67], [5.83, 8.56, 12.04], [1.75, 10.32, 12.78], [0.48, 12.13, 13.52], [4.54, 7.93, 13.87], [2.73, 9.29, 14.64], [6.36, 7.93, 15.39], [4.96, 12.11, 15.72], [3.69, 10.32, 16.5], [5.06, 8.56, 17.21], [3.69, 6.66, 17.57], [2.3, 10.96, 18.28], [6.42, 9.12, 19.01], [2.35, 7.28, 19.51], [3.67, 11.57, 20.12], [5.05, 9.77, 20.79], [3.72, 7.9, 21.34], [5.07, 6.08, 21.96], [0.97, 10.37, 22.61], [2.31, 8.51, 23.13], [6.4, 6.69, 23.81], [5.06, 10.98, 24.45], [3.71, 9.12, 24.91], [5.02, 7.29, 25.63], [0.94, 11.58, 26.33], [2.34, 9.7, 26.7], [0.98, 6.73, 17.59]], "top_of_the_easiest_route_A": [[2.72, 2.88, 0.0], [-0.91, 4.26, 0.76], [0.48, 0.05, 1.11], [1.75, 1.85, 1.86], [3.69, 1.85, 27.41], [4.97, 0.05, 28.17], [0.91, 4.26, 28.52], [0.0, 8.96, 0.0], [-3.63, 10.34, 0.76], [-2.25, 6.14, 1.11], [-0.97, 7.94, 1.86], [0.97, 7.94, 27.41], [2.25, 6.14, 28.17], [-1.81, 10.34, 28.52], [5.44, 8.96, 0.0], [1.81, 10.34, 0.76], [3.2, 6.14, 1.11], [4.47, 7.94, 1.86], [6.42, 7.94, 27.41], [7.69, 6.14, 28.17], [3.63, 10.34, 28.52], [0.38, 3.62, 2.58], [1.78, 5.49, 2.95], [3.15, 1.21, 3.64], [-0.98, 3.03, 4.36], [3.11, 4.9, 4.82], [1.77, 0.61, 5.47], [0.41, 2.42, 6.14], [1.76, 4.28, 6.66], [3.11, 0.01, 7.31], [4.48, 1.81, 7.95], [3.14, 3.67, 8.47], [-0.96, 5.48, 9.15], [0.38, 1.2, 9.79], [1.74, 3.06, 10.26], [0.42, 4.88, 10.98], [4.52, 0.59, 11.68], [3.12, 2.47, 12.03], [-0.95, 4.25, 12.8], [-2.24, 6.04, 13.54], [1.86, 1.81, 13.88], [-0.1, 3.15, 14.73], [3.65, 1.83, 15.41], [2.21, 6.04, 15.79], [0.93, 4.2, 16.58], [2.35, 2.45, 17.24], [0.94, 0.59, 17.61], [-0.46, 4.88, 18.34], [3.7, 3.05, 19.03], [-0.39, 1.19, 19.49], [0.95, 5.48, 20.14], [2.31, 3.66, 20.81], [0.96, 1.8, 21.33], [2.33, -0.0, 21.97], [-1.76, 4.28, 22.62], [-0.41, 2.41, 23.14], [3.68, 0.6, 23.81], [2.34, 4.89, 24.45], [0.98, 3.03, 24.92], [2.3, 1.21, 25.64], [-1.78, 5.49, 26.33], [-0.38, 3.62, 26.7], [-2.34, 9.71, 2.58], [-0.94, 11.58, 2.95], [0.43, 7.3, 3.64], [-3.7, 9.12, 4.36], [0.39, 10.98, 4.82], [-0.95, 6.69, 5.47], [-2.31, 8.51, 6.14], [-0.96, 10.37, 6.66], [0.4, 6.09, 7.31], [1.76, 7.9, 7.93], [0.42, 9.76, 8.46], [-3.68, 11.58, 9.14], [-2.33, 7.28, 9.79], [-0.96, 9.15, 10.24], [-2.28, 10.97, 10.94], [1.77, 6.72, 11.6], [0.38, 8.58, 12.05], [-3.65, 10.32, 12.74], [-4.93, 12.18, 13.38], [-0.91, 7.93, 13.87], [-2.72, 9.31, 14.63], [0.9, 7.93, 15.4], [-0.46, 12.1, 15.76], [-1.76, 10.31, 16.51], [-0.38, 8.55, 17.24], [-1.79, 6.69, 17.61], [-3.14, 10.95, 18.31], [0.98, 9.14, 19.02], [-3.11, 7.27, 19.5], [-1.77, 11.56, 20.13], [-0.41, 9.75, 20.81], [-1.76, 7.89, 21.33], [-0.4, 6.08, 21.98], [-4.48, 10.37, 22.62], [-3.14, 8.5, 23.14], [0.95, 6.69, 23.82], [-0.39, 10.98, 24.45], [-1.74, 9.11, 24.92], [-0.43, 7.29, 25.64], [-4.5, 11.58, 26.33], [-3.1, 9.7, 26.7], [3.1, 9.71, 2.58], [4.5, 11.58, 2.95], [5.87, 7.3, 3.64], [1.74, 9.12, 4.35], [5.83, 10.98, 4.83], [4.49, 6.69, 5.46], [3.14, 8.51, 6.12], [4.48, 10.38, 6.66], [5.84, 6.09, 7.3], [7.2, 7.9, 7.95], [5.86, 9.76, 8.47], [1.77, 11.58, 9.15], [3.12, 7.3, 9.75], [4.47, 9.16, 10.27], [3.15, 10.98, 10.98], [7.22, 6.69, 11.67], [5.83, 8.56, 12.06], [1.75, 10.35, 12.78], [0.45, 12.14, 13.53], [4.51, 7.96, 13.89], [2.7, 9.32, 14.65], [6.28, 7.84, 15.44], [4.99, 12.11, 15.76], [3.68, 10.33, 16.52], [5.03, 8.55, 17.26], [3.66, 6.65, 17.62], [2.3, 10.96, 18.31], [6.41, 9.13, 19.03], [2.32, 7.27, 19.49], [3.67, 11.57, 20.13], [5.02, 9.75, 20.82], [3.68, 7.88, 21.33], [5.05, 6.08, 21.97], [0.96, 10.37, 22.62], [2.31, 8.5, 23.14], [6.4, 6.69, 23.81], [5.06, 10.98, 24.46], [3.7, 9.11, 24.92], [5.02, 7.29, 25.63], [0.94, 11.58, 26.33], [2.34, 9.7, 26.7], [1.89, 4.32, 14.14]]}, "run_times": ["search for forms and paths on the learned potential PET-MAD (145 atoms): 3,212 s on 16 vCPUs (AMD EPYC 9755).", "r²SCAN relaxations of forms, paths and saddles in the DFT code, 48 runs (145 atoms): 13 to 809 s each on one H100.", "search for forms and paths on the learned potential PET-MAD, 12 runs (145 to 217 atoms): 1 to 1,053 s each on 8 vCPUs (AMD EPYC 9755).", "r²SCAN single point, with a search for lower electronic states, in the DFT code, 15 runs (144 to 145 atoms): 401 to 3,238 s each on 8 vCPUs (AMD EPYC, AMD EPYC 9755).", "HSE06 stresses of the perfect crystal, for its lattice, in the DFT code (2 atoms): 7 s on 16 vCPUs (AMD EPYC).", "HSE06 single point, with a search for lower electronic states, in the DFT code, 9 runs (144 to 217 atoms): 26 to 90 s each on one H100.", "r²SCAN electronic permittivity of the perfect crystal (2 atoms): 3 s on 16 vCPUs (AMD EPYC).", "DD-PBE0 stresses of the perfect crystal, for its lattice, in the DFT code (2 atoms): 12 s on 16 vCPUs (AMD EPYC).", "DD-PBE0 single point, with a search for lower electronic states, in the DFT code, 8 runs (144 to 217 atoms): 22 to 67 s each on one H100.", "PBEsol stresses of the perfect crystal, for its lattice, in the DFT code (2 atoms): 3 s on 16 vCPUs (AMD EPYC).", "PBEsol single point, with a search for lower electronic states, in the DFT code, 6 runs (144 to 145 atoms): 263 to 2,177 s each on 8 vCPUs (AMD EPYC 9755).", "r²SCAN band edges of the perfect crystal (2 atoms): 3 s on 16 vCPUs (AMD EPYC).", "HSE06 band edges of the perfect crystal (2 atoms): 5 s on 16 vCPUs (AMD EPYC).", "DD-PBE0 band edges of the perfect crystal (2 atoms): 5 s on 16 vCPUs (AMD EPYC).", "PBEsol band edges of the perfect crystal (2 atoms): 4 s on 16 vCPUs (AMD EPYC).", "r²SCAN relaxations of forms, paths and saddles in the DFT code, 19 runs (217 atoms): 508 to 10,644 s each on 16 vCPUs (AMD EPYC 9755, Intel Xeon 6975P-C).", "r²SCAN single point, with a search for lower electronic states, in the DFT code, 4 runs (216 to 217 atoms): 17 to 49 s each on one H100.", "PBEsol single point, with a search for lower electronic states, in the DFT code, 3 runs (216 to 217 atoms): 12 to 23 s each on one H100.", "DD-PBE0 single point, with a search for lower electronic states, in the DFT code (216 atoms): 41 s on one H200."]}